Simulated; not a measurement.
{"formula": "Mg14MnFeO16", "space_group": "Pmmm", "property": "dielectric response", "method": {"name": "r²SCAN+U (U = 1.7 eV on Mn and 2.5 eV on Fe) finite displacements for the vibrations and the Born charges, by forces and Berry phases, and HSE06 perturbation theory for the electronic permittivity, at 0 K, in its magnetic order", "program": "dft", "known_error": "In our tests of this method on magnetic insulators in which HSE06 gave a value, most of them with a U, the electronic permittivity was typically 5% from the measured one (12 crystals, whose mean errors reached 10%), and the static one typically 7% (15, many measured at room temperature, whose mean errors reached 21%)."}, "notes": ["But for a few atoms, the crystal's cell is nearly 16 copies of a smaller one. The smaller cell's bands and phonon branches are folded into this one's zone, so a gap may be direct, or a state or mode lie at Γ, only by that folding.", "The indices and the reflectance, at normal incidence, hold well below the gap and above the vibrations, and the polarisability is by Clausius and Mossotti's relation. A single permittivity is a mean over directions, and the single index and the reflectance follow from the mean electronic permittivity. The principal indices are listed lowest first, and the birefringence is their spread.", "Tensors have x along a and y in the plane of a and b, and a Born tensor is that of the atom at its site's listed position, with a row for each direction of the field. An element's sites are numbered in the structure's order.", "The listed frequencies are harmonic, at Γ and transverse, with each degenerate set given once. Stability away from Γ wasn't calculated.", "The remaining notes are on the crystal's structure and ground state.", "In our tests on oxides, the gap in r²SCAN with a U missed measured ones by 0.5 eV on average, and was about as often too wide as too narrow.", "r²SCAN+U can choose the wrong magnetic order, or give one to a crystal that really has none."], "caution": "Some of these results are doubtful; see the notes after them.", "values": {"static_permittivity": 10.7, "electronic_permittivity": 3.2, "ionic_permittivity": 7.52, "refractive_index": 1.79, "principal_refractive_indices": [1.777, 1.793, 1.796], "birefringence": 0.02, "reflectance_below_the_gap": 0.08, "electronic_polarisability_Å3_per_formula_unit": 30.7, "static_permittivity_tensor": [[10.9, 0, 0], [0, 10.7, 0], [0, 0, 10.7]], "electronic_permittivity_tensor": [[3.22, 0, 0], [0, 3.23, 0], [0, 0, 3.16]], "born_charges_e": [{"site": "Mg1", "mean": 2.02, "tensor": [[1.98, 0, 0], [0, 1.97, 0], [0, 0, 2.11]]}, {"site": "Mg2", "mean": 2.02, "tensor": [[1.98, 0, 0], [0, 1.97, 0], [0, 0, 2.11]]}, {"site": "Mg3", "mean": 2.02, "tensor": [[2.0, 0, 0], [0, 2.0, 0], [0, 0, 2.06]]}, {"site": "Mg4", "mean": 1.99, "tensor": [[2.03, 0, 0], [0, 2.03, 0], [0, 0, 1.91]]}, {"site": "Mg5", "mean": 2.0, "tensor": [[2.01, 0, 0], [0, 1.98, 0], [0, 0, 2.01]]}, {"site": "Mg6", "mean": 2.01, "tensor": [[2.03, 0, 0], [0, 1.97, 0], [0, 0, 2.03]]}, {"site": "Mg7", "mean": 2.0, "tensor": [[1.98, 0, 0], [0, 2.01, 0.02], [0, 0.01, 2.01]]}, {"site": "Mn", "mean": 2.27, "tensor": [[2.34, 0, 0], [0, 2.31, 0], [0, 0, 2.16]]}, {"site": "Fe", "mean": 2.11, "tensor": [[2.02, 0, 0], [0, 2.49, 0], [0, 0, 1.82]]}, {"site": "O1", "mean": -2.02, "tensor": [[-1.99, 0, 0], [0, -1.98, 0], [0, 0, -2.09]]}, {"site": "O2", "mean": -2.1, "tensor": [[-2.55, 0, 0], [0, -1.92, 0], [0, 0, -1.81]]}, {"site": "O3", "mean": -2.02, "tensor": [[-1.99, 0, 0], [0, -1.97, 0], [0, 0, -2.1]]}, {"site": "O4", "mean": -2.01, "tensor": [[-2.49, 0, 0], [0, -1.9, 0], [0, 0, -1.65]]}, {"site": "O5", "mean": -2.02, "tensor": [[-1.98, 0, 0], [0, -1.99, 0], [0, 0, -2.09]]}, {"site": "O6", "mean": -2.1, "tensor": [[-1.89, 0, 0], [0, -2.63, 0], [0, 0, -1.79]]}, {"site": "O7", "mean": -2.05, "tensor": [[-1.95, 0, 0], [0, -1.95, 0], [0, 0, -2.24]]}, {"site": "O8", "mean": -2.01, "tensor": [[-1.88, 0, 0], [0, -1.94, 0], [0, 0, -2.21]]}, {"site": "O9", "mean": -1.98, "tensor": [[-1.98, 0, 0], [0, -1.98, -0.01], [0, 0, -1.98]]}], "infrared_active_frequencies_cm-1": [173, 175, 177, 182, 220, 221, 246, 261, 261, 264, 283, 284, 286, 292, 307, 322, 324, 327, 343, 344, 352, 353, 354, 371, 380, 386, 391, 392, 397, 399, 399, 402, 406, 408, 412, 417, 421, 426, 440, 441, 447, 448, 459, 469, 498, 500, 501, 502, 532, 539, 544, 553, 570, 599, 607], "permittivity_that_each_adds": [0.01, 0.01, 0.04, 0.0, 0.0, 0.06, 0.0, 0.01, 0.03, 0.0, 0.0, 0.0, 0.0, 0.0, 0.0, 0.37, 0.03, 0.01, 0.06, 0.08, 0.0, 0.05, 0.03, 2.33, 1.65, 2.12, 0.06, 0.22, 0.0, 0.01, 0.0, 0.04, 0.01, 0.01, 0.01, 0.0, 0.0, 0.0, 0.0, 0.02, 0.01, 0.0, 0.06, 0.0, 0.0, 0.03, 0.0, 0.04, 0.06, 0.02, 0.01, 0.0, 0.0, 0.01, 0.0], "other_optical_frequencies_cm-1": [209, 209, 213, 214, 254, 257, 302, 310, 316, 316, 322, 333, 339, 347, 361, 364, 364, 369, 386, 387, 390, 391, 409, 414, 414, 425, 426, 439, 450, 457, 477, 477, 480, 489, 575, 606, 627, 629], "highest_polar_longitudinal_frequency_cm-1": 707}, "structure": {"cell": {"a": 4.243, "b": 8.442, "c": 8.485}, "sites": [["Mg", "1a", 0, 0, 0], ["Mg", "1e", 0, 0.5, 0], ["Mg", "2o", 0.5, 0.2507, 0], ["Mg", "2p", 0.5, 0.2521, 0.5], ["Mg", "2s", 0.5, 0, 0.2476], ["Mg", "2t", 0.5, 0.5, 0.2501], ["Mg", "4u", 0, 0.2513, 0.2473], ["Mn", "1c", 0, 0, 0.5], ["Fe", "1g", 0, 0.5, 0.5], ["O", "1b", 0.5, 0, 0], ["O", "1d", 0.5, 0, 0.5], ["O", "1f", 0.5, 0.5, 0], ["O", "1h", 0.5, 0.5, 0.5], ["O", "2m", 0, 0.2497, 0], ["O", "2n", 0, 0.2558, 0.5], ["O", "2q", 0, 0, 0.2427], ["O", "2r", 0, 0.5, 0.2415], ["O", "4v", 0.5, 0.2496, 0.251]], "relaxed_in": "r²SCAN+U (U = 1.7 eV on Mn and 2.5 eV on Fe)", "starting_structure": "a calculated one from the Materials Project"}, "ground_state": {"method": "r²SCAN+U", "program": "dft", "energy_above_hull_meV_per_atom": 13, "magnetic_order": "antiferromagnetic"}, "notes_on_the_results": {"notes": ["Those differ slightly, which adds to the error of any difference between the runs, and can by itself fail a check.", "Perturbation theory here doesn't take r²SCAN with spin, so the electronic permittivity is HSE06's, on the same structure. The field's k-mesh was a little too coarse. So HSE06's response is corrected by half of the change that PBEsol+U shows from that mesh to a converged one, since HSE06's electronic permittivity changed by about that share in our tests. Uncorrected, the mean electronic permittivity is 3.18.", "Of the 7.52 that the ions add to the mean permittivity, 2.33 comes from the vibration at 371 cm⁻¹ (kinetic energy 59% O and 41% Mg), 2.12 from that at 386 cm⁻¹ (56% O and 44% Mg) and 1.65 from that at 380 cm⁻¹ (59% O and 41% Mg). The lowest vibration that adds 0.1 or more is at 322 cm⁻¹ (69% Mg and 25% O), and adds 0.37. The polar vibrations' mean frequency, weighted by what each adds and taken over inverse squares, is 373 cm⁻¹.", "The lowest optical vibration's kinetic energy is 42% Mn, 33% Fe and 16% Mg, and the highest one's 75% O and 25% Mg.", "The structure's symmetry forbids piezoelectricity.", "For comparison, the crystal was relaxed again and calculated wholly in PBEsol, with a U of 3.5 eV on Fe and 3.9 eV on Mn. Its volume there is 0.4% larger. Its gap on the k-mesh is then 2.60 eV. That gives a mean electronic permittivity of 3.54 and a static one of 11.4, with the lowest vibration at 168 cm⁻¹. That relaxation, and any run in PBEsol with phonons or Berry phases, count in this record's times, but not in its values.", "The remaining notes are on the crystal's structure and ground state.", "The lowest calculated mixture of competing phases rests on the fitted energy of Fe, with which that metal's compounds are usually off by 0.1 eV for each of its atoms, and seldom by over 0.3. Alloys and other metal-rich compounds of Fe are left out in r²SCAN+U, and one of them might lower the mixture."]}, "run_times": {"this_property": ["r²SCAN+U finite-difference Γ-point phonons with their ground state (64 atoms, 3×3×3 k-mesh, spin-polarised): 3.5 h on 16 vCPUs (Intel Xeon).", "r²SCAN+U single point with Berry-phase polarisation, 49 runs (64 atoms, 3×3×3 k-mesh, spin-polarised): 21 s to 7.0 min each on 16 vCPUs, summing to 91 min.", "HSE06 single point (64 atoms, 4 k-points, spin-polarised): 11 min on 16 vCPUs (Intel Xeon).", "HSE06 DFPT permittivity and Born charges with their ground state (64 atoms, 4 k-points, spin-polarised): 40 min on 32 vCPUs (Intel Xeon).", "PBEsol+U single point, 4 runs (64 atoms, spin-polarised): from 17 s (3×3×3 k-mesh) to 28 s (72 k-points) on 16 vCPUs (Intel Xeon), summing to 89 s.", "PBEsol+U search for the lowest filling of the orbitals (64 atoms, 4 k-points, spin-polarised, light settings): 96 s on 16 vCPUs (Intel Xeon).", "PBEsol+U single point with band energies, 4 runs (64 atoms, 72 k-points, spin-polarised): from 35 s (bands at 8 k-points) to 2.0 min (bands at 43 k-points) on 16 vCPUs (Intel Xeon), summing to 5.2 min.", "PBEsol+U DFPT permittivity and Born charges with their ground state (64 atoms, 4 k-points, spin-polarised): 8.5 min on 16 vCPUs (Intel Xeon).", "PBEsol+U DFPT permittivity and Born charges with their ground state (64 atoms, 36 k-points, further k-points of its own for the field's response, spin-polarised): 10 min on 16 vCPUs (Intel Xeon).", "PBEsol+U relaxation (64 atoms, 3×3×3 k-mesh, spin-polarised, 6 steps): 15 s on 16 vCPUs (AMD EPYC).", "PBEsol+U DFPT Γ-point phonons, permittivity and Born charges with their ground state (64 atoms, 36 k-points, 144-point k-mesh for the field's response in a reduced basis, spin-polarised): 5.7 h on 32 vCPUs (Intel Xeon).", "Together these used 295 vCPU-hours."]}}